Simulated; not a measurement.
{"subject": "rutile GeO₂ with Si on 2.08% of the Ge sites (7.5×10²⁰ cm⁻³)", "series": ["Dopants on 2.08% of the Ge sites of rutile GeO₂ (7.5×10²⁰ cm⁻³)", "Si on Ge in rutile GeO₂"], "host": {"name": "rutile GeO₂", "space_group": "P4_2/mnm", "conventional_vectors_ang": {"a": [4.412, 0.0, 0.0], "b": [0.0, 4.412, 0.0], "c": [0.0, 0.0, 2.87]}, "about": "Its lattice was relaxed beforehand in our DFT code, with r²SCAN.", "conduction_edge_at": "Γ", "valence_edge_at": "Γ"}, "cell": {"about": "One neutral dopant in a periodic cell with the undoped lattice, so the dopants form an ordered array, all of them substitutional, with no pairs, clusters or compensating defects. It doesn't show whether so much can be dissolved, or how much of it would be active in a real sample. In particular, one neutral dopant can't form a negative DX centre by taking another's electron.", "formula": "Ge47O96Si", "nearest_dopants_apart_ang": 12.3, "vectors_ang": [[8.823, 0.0, 8.61], [0.0, 8.823, 8.61], [0.0, -8.823, 8.61]]}, "structure": {"method": "r²SCAN in VASP 6.6.1 (our patched build), on a k-mesh of 3×3×3, through Γ, with our own optimiser. PBEsol first relaxed 6 starts with no symmetry in a cell of 72 atoms: the dopant on its site, with its neighbours moved out or in, with a bond broken in either of two ways, and shaken. r²SCAN then relaxed the lowest few there, each with the symmetry that it nearly had, and the best once more with no symmetry and a bond stretched. The lowest, and up to three others that might be lower at this concentration, were then relaxed in this cell. A form with less symmetry is taken only if it's lower by about 0.03 eV. In r²SCAN, a dopant whose valence differs from the replaced atom's began with a moment, and unless one is given lost it, or was lower without it. A hybrid's own relaxation, which wasn't run, might trap a carrier that this leaves free.", "site": "Ge site, beside 6 O", "point_group": "mmm", "keeps_the_site's_symmetry": true, "dopant's_move_ang": 0.0, "bonds_ang": ["O 1.792", "O 1.792", "O 1.792", "O 1.792", "O 1.845", "O 1.845"], "the_replaced_atom's_bonds_ang": ["O 1.878", "O 1.878", "O 1.878", "O 1.878", "O 1.908", "O 1.908"], "atoms_near_the_dopant_ang": ["Si 0.000 0.000 0.000", "O 0.831 -0.831 -1.353", "O 0.831 -0.831 1.353", "O -0.831 0.831 -1.353", "O -0.831 0.831 1.353", "O 1.305 1.305 0.000", "O -1.305 -1.305 0.000", "Ge 0.000 0.000 2.835", "Ge 0.000 0.000 -2.835", "O 1.355 -3.074 0.000", "O 3.074 -1.355 0.000", "O -3.074 1.355 0.000", "O -1.355 3.074 0.000", "Ge 2.188 2.188 1.426", "Ge 2.188 2.188 -1.426", "Ge -2.188 -2.188 1.426", "Ge -2.188 -2.188 -1.426", "Ge 2.194 -2.194 -1.425", "Ge 2.194 -2.194 1.425", "Ge -2.194 2.194 -1.425", "Ge -2.194 2.194 1.425", "O 1.343 1.343 2.864", "O 1.343 1.343 -2.865", "O -1.343 -1.343 2.864", "O -1.343 -1.343 -2.865", "O 0.854 3.552 1.432", "O 3.552 0.854 1.432", "O 0.854 3.552 -1.432", "O 3.552 0.854 -1.432", "O -3.552 -0.854 1.432", "O -0.854 -3.552 1.432", "O -3.552 -0.854 -1.432", "O -0.854 -3.552 -1.432"]}, "lattice_strain": {"method": "r²SCAN in VASP 6.6.1 (our patched build): the doped cell's stress, less the undoped cell's and corrected for the plane waves' cutoff and the forces left on its atoms, over the host's stiffness. This is the strain that would free the cell, to first order, averaged over the dopant's orientations. It includes the free carriers' own effect. The bands below are at the undoped lattice, and the gap's further change is the undoped host's under this strain, in r²SCAN.", "known_error": "Against measured lattices, for 17 dopants in Si, Ge, diamond, GaAs, GaSb and two oxides, the median error in the strain over the dopants' density was 0.25 Å³, or 9%, with every sign right, which passed our check. In those oxides, Nb's in SrTiO₃ was 1% too large, and Sn's in In₂O₃ 37% too small. It has no layered host.", "mean_linear_strain_percent": -0.118, "by_axis_percent": {"across c": -0.103, "along c": -0.147}, "linear_strain_over_the_dopants'_density_ang3": -1.58, "gap's_further_change_eV": 0.051}, "bands": {"method": "Each method is a self-consistent run in VASP 6.6.1 (our patched build) on the structure above, with a Gaussian smearing of 0.08 eV and no spin–orbit coupling. Our own script unfolds its orbitals by projecting them on the host's Bloch states. A doped cell's band edge is where most of the weight of the host's edge state has gone, so the dopant's own states may lie in the gap beyond it. Where the dopant splits degenerate states, an edge or valley is the mean of those that fold onto one k-point of the cell. Changes are from the same cell with no dopant, and an edge's own shift is against the mean potential at the cores of the host's atoms beyond the dopant's neighbours. A share on an atom is that of the weight within all the atoms' spheres. Carriers count as free where over half of their orbital (or 35%, if that gives a whole number of them) lies on the host's few states nearest the edge, or nearly all on its nearest dozen, and the edge itself holds some. Two filled orbitals that share one such state evenly count as one. The plane waves reach 430 eV, with the PAW files Ge_d_GW, O_GW and Si_GW. The array folds host states near the conduction edge onto each other, and the dopant's self-consistent potential mixes them. The scattering potential is the root-mean-square matrix element between those that first become nearly level, about 1.07 eV from the edge and 0.62 Å⁻¹ apart, times the cell's volume. Where a second band is nearly level at the same wavevector, the mean includes the element with it too, which may be zero by symmetry. In the Born approximation the rate of scattering between them goes as its square. It isn't a mobility, and says nothing of scattering between other states. It's left out where the dopant mixes them strongly with further levels.", "known_error": "For 11 isovalent dopants in tetrahedral hosts and In₂O₃, HSE06's change of gap, with the lattice free, always had the measured sign, and a median error of 0.02 eV, or 18% (15 to 34% in the meta-GGAs). It missed our check on the differences between one host's dopants. In our tests on F in ZnO and Al in Si, a cutoff of 620 eV with finer grids moved the meta-GGAs' change of gap, Fermi level and mass by at most 1%. For Al in 54 atoms of Si, a finer k-mesh moved HSE06's by 3%, 1% and under 1%. The array's shape matters. For 147 dopants in two shapes of cell, scaled to one concentration, r²SCAN's change of gap differed by a median of 0.012 eV (28% of it), and for one in ten by over 0.04 eV, or more than its own size.", "r²SCAN, a meta-GGA": {"k_mesh": "3×3×3, through Γ", "spin": "It was run without spin.", "outcome": "It gives no free carriers.", "undoped_gap_eV": 2.453, "gap_change_eV": 0.001, "conduction_edge": {"shift_eV": 0.015, "weight_kept_percent": 100, "on_the_dopant_percent": 0.6}, "valence_edge": {"shift_eV": 0.014, "weight_kept_percent": 99, "on_the_dopant_percent": 0.0}, "gap_between_the_cell's_filled_and_empty_bands_at_the_k_points_run_eV": 2.453, "conduction_band_at_the_level_that_one_electron_for_each_dopant_would_reach": {"slope_over_the_undoped_band's": 1.0, "with_only_the_seven_nearest_put_down_to_the_array": 1.0, "with_the_array's_own_slowing": 0.99, "weight_kept_percent": 99, "on_the_dopant_percent": 0.4, "on_the_replaced_atom_when_undoped_percent": 1.2}, "scattering_potential_for_electrons_eV_ang3": 41.0}, "TASK, a meta-GGA made for band gaps": {"k_mesh": "3×3×3, through Γ", "spin": "It was run without spin.", "outcome": "It gives no free carriers.", "undoped_gap_eV": 3.378, "gap_change_eV": 0.003, "conduction_edge": {"shift_eV": 0.018, "weight_kept_percent": 100, "on_the_dopant_percent": 0.5}, "valence_edge": {"shift_eV": 0.015, "weight_kept_percent": 99, "on_the_dopant_percent": 0.0}, "gap_between_the_cell's_filled_and_empty_bands_at_the_k_points_run_eV": 3.381, "conduction_band_at_the_level_that_one_electron_for_each_dopant_would_reach": {"slope_over_the_undoped_band's": 0.99, "with_only_the_seven_nearest_put_down_to_the_array": 0.99, "with_the_array's_own_slowing": 0.99, "weight_kept_percent": 99, "on_the_dopant_percent": 0.3, "on_the_replaced_atom_when_undoped_percent": 1.2}, "scattering_potential_for_electrons_eV_ang3": 45.0}, "LAK, a meta-GGA made for gaps and bonding": {"k_mesh": "3×3×3, through Γ", "spin": "It was run without spin.", "outcome": "It gives no free carriers.", "undoped_gap_eV": 2.869, "gap_change_eV": -0.004, "conduction_edge": {"shift_eV": 0.011, "weight_kept_percent": 100, "on_the_dopant_percent": 0.6}, "valence_edge": {"shift_eV": 0.015, "weight_kept_percent": 99, "on_the_dopant_percent": 0.0}, "gap_between_the_cell's_filled_and_empty_bands_at_the_k_points_run_eV": 2.865, "conduction_band_at_the_level_that_one_electron_for_each_dopant_would_reach": {"slope_over_the_undoped_band's": 1.0, "with_only_the_seven_nearest_put_down_to_the_array": 1.0, "with_the_array's_own_slowing": 0.99, "weight_kept_percent": 99, "on_the_dopant_percent": 0.4, "on_the_replaced_atom_when_undoped_percent": 1.2}, "scattering_potential_for_electrons_eV_ang3": 41.0}, "no_result": {"HSE06": "It wasn't run in this cell."}, "agreement": "The methods agree on the number of free carriers. At the undoped lattice the gap changes by no more than 0.01 eV in r²SCAN, TASK and LAK."}, "run_times": ["PBEsol relaxation of a doped cell in VASP, 6 runs (72 atoms): 240 to 487 s each on 8 vCPUs (AMD EPYC, Intel Xeon).", "r²SCAN relaxation of a doped cell in VASP, 3 runs (72 to 144 atoms): 734 to 4,385 s each on 32 vCPUs (AMD EPYC).", "r²SCAN bands of the doped cell in VASP (144 atoms): 1,340 s on 32 vCPUs (AMD EPYC).", "r²SCAN bands of the undoped cell in VASP (144 atoms): 1,900 s on 32 vCPUs (Intel Xeon).", "TASK bands of the doped cell in VASP (144 atoms): 2,396 s on 32 vCPUs (AMD EPYC).", "TASK bands of the undoped cell in VASP (144 atoms): 1,331 s on 32 vCPUs (Intel Xeon).", "LAK bands of the doped cell in VASP (144 atoms): 2,091 s on 32 vCPUs (AMD EPYC).", "LAK bands of the undoped cell in VASP (144 atoms): 2,506 s on 32 vCPUs (AMD EPYC).", "r²SCAN stress of the doped cell in VASP (144 atoms): 2,257 s on 32 vCPUs (AMD EPYC).", "r²SCAN stress of the undoped cell in VASP (144 atoms): 1,690 s on 32 vCPUs (Intel Xeon)."]}